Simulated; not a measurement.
{"formula": "Pb3TiO5", "space_group": "P2_1", "property": "spin–orbit splittings at the band edges", "method": {"name": "r²SCAN with spin–orbit coupling", "program": "dft", "known_error": "In our tests on 11 semiconductors with no atom heavier than tellurium, r²SCAN's split-off energies were typically 5% under the measured ones (in Carrier and Wei, arXiv:cond-mat/0403409), while its gaps are usually too narrow, and its spin splittings have had only one test against measurement (Sakano et al., arXiv:1205.3005)."}, "notes": ["The bands, and so the gap, were made self-consistent with spin–orbit coupling, with no atom moved.", "Coordinates of k are in the reciprocal axes of the conventional cell.", "The remaining notes are on the crystal's structure and ground state.", "In a wide-gap oxide of Ti, V, Nb, Ta, Mo or W, the gap in r²SCAN is typically 0 to 15% below the measured edge of absorption, by our tests.", "With spin–orbit coupling a gap in r²SCAN is usually too narrow, so it needn't be nearer the real one than the gap without."], "structure": {"cell": {"a": 5.459, "b": 10.56, "c": 5.65, "beta": 93.63}, "sites": [["Pb", "2a", 0.0222, 0, 0.0096], ["Pb", "2a", 0.0091, 0.2711, 0.5024], ["Pb", "2a", 0.4727, 0.5167, 0.5488], ["Ti", "2a", 0.4714, 0.2793, 0.0465], ["O", "2a", 0.1436, 0.9558, 0.3947], ["O", "2a", 0.2014, 0.8154, 0.9011], ["O", "2a", 0.3266, 0.3598, 0.7862], ["O", "2a", 0.3191, 0.3471, 0.2959], ["O", "2a", 0.4117, 0.1117, 0.0399]], "relaxed_in": "r²SCAN", "starting_structure": "a calculated one from the Open Quantum Materials Database"}, "values": {"r²SCAN_gap_without_the_coupling_eV": 3.03, "r²SCAN_gap_with_the_coupling_eV": 2.85, "valence_top_at": "near k = (0.02, 0, −0.48)", "conduction_bottom_at": "near k = (0.25, 0, 0.31)", "valence_spin_splitting_meV": 10, "valence_spin_splitting_coefficient_α_eV_Å": 0.16, "conduction_spin_splitting_meV": 24}, "ground_state": {"method": "r²SCAN", "program": "dft", "energy_above_hull_meV_per_atom": 32, "magnetic_order": "none"}, "notes_on_the_results": {"notes": ["Without the coupling, neither edge is a threefold level that lies clear of the other bands, so no split-off energy is given.", "Spins at the valence edge: the band's two branches lie 10 meV apart. The edge lies 0.034 Å⁻¹ from the zone-boundary point k = (0, 0, 0.5), where time reversal makes them meet, and 1.6 meV higher than the band there. Near that point they part by 2αk, with a linear coefficient α of 0.16 eV Å roughly along [2 0 1] and next to nothing across it. The spins keep mostly to one axis, roughly along [1 0 2]. Their component along it makes up 98% of their squared length, with each direction of k weighted by its splitting squared. Rashba's pattern makes up 18% of the spins' squared length, with the same weights.", "Spins at the conduction edge: the band's two branches lie 24 meV apart, with their spins roughly along [3 0 1]. The edge is a valley away from the k-points at which time reversal makes them meet, so it has no linear coefficient. Of such points the band comes nearest to the edge at the zone-boundary point k = (0.5, 0, −0.5), 62 meV higher, near which its branches part by 2αk, with α of 0.11 eV Å along [0 1 0], 0.09 roughly along [0 0 1], and 0.06 at right angles to both."]}, "run_times": {"this_property": ["r²SCAN+SOC single point with band energies (18 atoms, 36 k-points, with a search for the band edges over many further k-points): 89 s on 16 vCPUs (AMD EPYC)."]}}